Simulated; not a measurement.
{"title": "InCH₃(g) → InCH₃*, on H-covered GaN(000-1)", "sort": "adsorption of a growth species", "process": "epitaxy on GaN from the vapour, or its doping, pretreatment or contamination", "equation": "InCH₃(g) → InCH₃*", "surface": "H-covered GaN(000-1): the face that ends in N. Three top atoms in four bear H. In the equation, * marks a group on the surface.", "molecules": ["monomethylindium"], "series": [{"series": "adsorption of a growth species, as the reaction changes (crystal: GaN; face: (000-1); cover: H; with one top atom in four uncovered)", "what_changes": "the reaction", "here": "InCH₃(g) → InCH₃*"}, {"series": "adsorption of a growth species, as the face changes (reaction: InCH₃(g) → InCH₃*; crystal: GaN; cover: H)", "what_changes": "the face", "here": "(000-1), with one top atom in four uncovered"}, {"series": "adsorption of a growth species, as the crystal changes (reaction: InCH₃(g) → InCH₃*; face: (000-1); cover: H; with one top atom in four uncovered)", "what_changes": "the crystal", "here": "GaN"}], "method": {"slab": "The slab has 8 atomic layers, and was built at the bulk's r²SCAN+rVV10 lattice constants. Its lowest two layers are held, as is the underside's ending of H on three dangling bonds in four and NH₃ on the fourth. The top's reconstruction and cover were chosen, and weren't tested against others. For this record DFT relaxed all but the 45 held atoms of the slab's 126 (Ga₄₈N₅₁H₂₇), in a periodic cell of 11.01 by 11.01 Å at 120° (1.05 nm²) that is 30 Å high.", "dft": "Plane-wave PAW DFT in our DFT code, with a cutoff of 510 eV (around which the plane waves fade out), a 2×2 mesh of k-points shifted from Γ by 0.5 and 0.5 of a step, Gaussian smearing of 0.02 eV and a dipole correction. Each gas is one molecule in a box, at the same cutoff. Structures were converged on r²SCAN+rVV10's own forces, to 0.03 eV/Å unless a doubt says otherwise, by our optimiser, in which a learned potential only chooses the next point. Each energy is then a single point with a search for lower electronic states, magnetic ones included. The values in HSE06-D3(BJ), rev-vdW-DF2, RPBE and ωB97M-V are such single points on r²SCAN+rVV10's structures, and not those methods' own minima or saddles. RPBE has no dispersion term, so can put a state that dispersion binds, as it does a large adsorbed molecule, far too high.", "search": "Where a state's sites or forms were searched, that was done with the potential PET-MAD (PET-MAD-S 1.6, learned from r²SCAN without spin), with D3(BJ) added. DFT relaxed the lowest few, and its lowest is given, passing over any that were seen to have split or swapped atoms. A lower form may exist."}, "known_errors": ["This sort of step hasn't been checked against measurements. Where 17 of our saddles' energies from the gas were set against experiments, mostly for small molecules on silicon and metals, r²SCAN+rVV10 was off by 0.38 eV on average (70% of their mean size), and too low in 16. On the same structures the error was 0.30 eV (55%) in rev-vdW-DF2, 0.28 eV (51%) in RPBE.", "On our structures, mostly of non-metals, VASP's single points repeated 133 of r²SCAN+rVV10's barriers to 0.008 eV on average (1% of their mean size), and 159 reaction energies to 0.012 eV (1%). A finer k-mesh moved such values by under 0.01 eV on average (under 1%), and by 0.17 eV at most.", "Energies are electronic ones, extrapolated to no smearing, with no zero-point, thermal or entropy terms and no spin–orbit coupling. They hold for this slab and coverage, and the slab's size wasn't varied for this case."], "values": [{"quantity": "adsorption energy", "definition": "The energy with the molecule in the lowest place that was found, less that of the surface and the molecule apart, so it's negative where it binds. No path from the gas was calculated. Forms in which it takes a covering atom from the surface, which can lie lower, were passed over.", "eV": {"r²SCAN+rVV10": -1.29, "HSE06-D3(BJ)": -1.38, "rev-vdW-DF2": -1.07, "RPBE": -0.38, "ωB97M-V": -1.23}, "agreement": "The slab's 4 methods with dispersion agree on the sign, and span 0.31 eV, or 24% of r²SCAN+rVV10's value. RPBE, without dispersion, has the same sign as r²SCAN+rVV10."}], "states": {"about": "All of these are r²SCAN+rVV10's, unless a key names another method. An atom's number is its place in the cell, and a bonded neighbour is any atom within about 1.3 times the sum of the covalent radii, which at a saddle can be a mere contact. A slab's gap and edges are those of the whole thin slab at its k-points, surface states and underside included, so they aren't the material's own. Those points omit Γ, so they can overstate even the slab's gap, and serve only to compare states. Where a molecule has no bound empty level, its LUMO is a state of its box. The dipole is the whole cell's, and is positive where its positive end is on top.", "each": [{"state": "the surface", "formula": "Ga₄₈N₅₁H₂₇", "forms_relaxed_by_dft": 1, "gap_eV": {"r²SCAN+rVV10": 3.1, "HSE06-D3(BJ)": 3.84}, "band_edges_from_the_vacuum_eV": {"r²SCAN+rVV10": {"highest_filled": -4.45, "lowest_empty": -1.35}, "HSE06-D3(BJ)": {"highest_filled": -4.94, "lowest_empty": -1.1}}, "dipole_e_Å": 0.12}, {"state": "InCH₃ in the gas", "formula": "InCH₃", "bonded_neighbours_Å": {"In1": "C2 2.23", "C2": "H4 1.09, H5 1.09, H3 1.09, In1 2.23"}, "bader_charges_e": {"In1": 0.51, "C2": -0.44}, "homo_lumo_gap_eV": {"r²SCAN+rVV10": 2.76, "HSE06-D3(BJ)": 3.22}}, {"state": "InCH₃ on the surface", "formula": "Ga₄₈InCH₃₀N₅₁", "forms_relaxed_by_dft": 3, "bonded_neighbours_Å": {"In127": "C128 2.27, N6 2.37", "C128": "H131 1.09, H129 1.10, H130 1.10, In127 2.27"}, "bader_charges_e": {"In127": 0.48, "C128": -0.4}, "gap_eV": {"r²SCAN+rVV10": 2.07, "HSE06-D3(BJ)": 2.56}, "band_edges_from_the_vacuum_eV": {"r²SCAN+rVV10": {"highest_filled": -4.35, "lowest_empty": -2.28}, "HSE06-D3(BJ)": {"highest_filled": -4.58, "lowest_empty": -2.02}}, "dipole_e_Å": -0.47, "positions_Å": "N6 7.34 3.18 16.70; In127 7.04 3.42 19.05; C128 8.83 2.16 19.64; H129 8.81 1.15 19.21; H130 9.78 2.64 19.36; H131 8.85 2.05 20.73"}]}, "run_times": ["relaxations with the learned potential PET-MAD and D3(BJ) (131 atoms): 143 s on 8 vCPUs (AMD EPYC).", "r²SCAN+rVV10 relaxation in our DFT code, with the learned potential PET-MAD choosing the steps, 4 runs (126 to 131 atoms): 74 to 483 s each on 16 vCPUs (AMD EPYC, Intel Xeon).", "r²SCAN+rVV10 single point in our DFT code, with a search for lower electronic states, 4 runs (126 to 131 atoms): 169 to 300 s each on 16 vCPUs (AMD EPYC, Intel Xeon, Intel Xeon 6975P-C).", "rev-vdW-DF2 single point in our DFT code, with a search for lower electronic states, 2 runs (126 to 131 atoms): 158 to 174 s each on 16 vCPUs (AMD EPYC 9755, Intel Xeon).", "RPBE single point in our DFT code, with a search for lower electronic states, 2 runs (126 to 131 atoms): 143 to 149 s each on 16 vCPUs (Intel Xeon).", "HSE06-D3(BJ) single point in our DFT code, with a search for lower electronic states, 2 runs (126 to 131 atoms): 836 to 1,126 s each on 16 vCPUs (AMD EPYC, AMD EPYC 9755).", "ωB97M-V single point in our DFT code, with a search for lower electronic states, 2 runs (126 to 131 atoms): 3,200 to 7,904 s each on 16 vCPUs (AMD EPYC, Intel Xeon).", "r²SCAN+rVV10 relaxation of a molecule in our DFT code, with the learned potential PET-MAD choosing the steps (5 atoms): 15 s on 8 vCPUs (AMD EPYC).", "r²SCAN+rVV10 single point of a molecule in our DFT code, with a search for lower electronic states (5 atoms): 22 s on 8 vCPUs (AMD EPYC).", "rev-vdW-DF2 single point of a molecule in our DFT code, with a search for lower electronic states (5 atoms): 11 s on 8 vCPUs (AMD EPYC).", "RPBE single point of a molecule in our DFT code, with a search for lower electronic states (5 atoms): 6 s on 8 vCPUs (AMD EPYC).", "HSE06-D3(BJ) single point of a molecule in our DFT code, with a search for lower electronic states (5 atoms): 13 s on 8 vCPUs (AMD EPYC).", "ωB97M-V single point of a molecule in our DFT code, with a search for lower electronic states (5 atoms): 35 s on 8 vCPUs (AMD EPYC)."]}